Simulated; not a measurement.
{"material": "Al0.75Sc0.25N with Zn on 2.08% of the cation sites and Si on 2.08% of the cation sites, stress-free", "series": ["Al0.75Sc0.25N with 1 X on cation sites and 1 Si on cation sites, in a cell of 48 formula units, stress-free: the element X changes", "Al0.75Sc0.25N with 1 Zn on cation sites and 1 X on cation sites, in a cell of 48 formula units, stress-free: the element X changes", "Al0.75Sc0.25N with n Zn on cation sites and n Si on cation sites, in a cell of 48 formula units, stress-free: the number n changes"], "method": "Plane-wave PAW DFT in our DFT code, with static nuclei, in a neutral periodic cell of 48 formula units, Al34Sc12SiZnN48. Structures were searched with the learned potential PET-MAD, which also proposed the steps, and relaxed on r²SCAN+rVV10's forces at the k-point (¼, ¼, ¼). Values in r²SCAN, PBEsol and LDA are each relaxed again in that functional, on its own lattice, and HSE06's are single points on the r²SCAN+rVV10 structures. Energies, gaps and charges are taken on four k-points that include Γ, after a search for lower electronic states, which also tries spin in the main method, and in the others if the gap is narrow. A gap is between the last filled and the first empty level there, a defect's included. The smooth cutoff is centred at 570 eV, or 510 eV in HSE06. The cell's size and c/a are free, and it keeps its hexagonal shape. The cations are in one fixed quasi-random arrangement. Coordinations are Hoppe's effective ones, with their weighted bond lengths. The dopants' and vacancies' sites aren't searched again in the reversed state, so it can differ in energy. Uniform reversal is a climbing elastic band on which the columns of atoms along c are held in step. The atoms are otherwise free. A barrier is its top over the starting state. That top wasn't tested for a second unstable direction, so a lower way may lie beside it. The polarisation is half the charge that a reversal moves along c, by Berry phases. Those phases, and the images' and the reversed state's energies, are at (¼, ¼, ¼). The steepest slope is the field along c at which the band's own path would run downhill throughout. Nothing is relaxed in a field, so it only estimates the intrinsic coercive field. Real films switch by nuclei and moving walls, at lower fields. The free path holds no atoms, and its barrier depends on the cell's size. It was searched with PET-MAD, on which its way between the saddles rests. The other methods have only the saddle that is highest in the main one.", "known_errors": ["The checks against measurements give mean differences, for r²SCAN+rVV10 unless another method is named. Our marks were set beforehand. A value's is in brackets, and changes between compositions or stresses have to be within 50% of their size, with 80% going the right way.", "The polarisation, against the remanent one of AlScN, AlBN, AlYN, AlGdN, GaScN and ZnMgO films: 7% off on 15 values (mark 10%); the changes are 37% off; 6 of 6 go the right way. This met our marks.", "The steepest slope of a uniform reversal's energy against its polarisation, in stress-free cells, against alloy films' coercive fields: 4.0 times as large on 9 values (mark 50%). This missed our marks. In clamped AlScN it's 6 times. Films switch by nuclei and moving walls.", "That slope's relative changes, against those of coercive fields: the changes are 39% off; 12 of 14 go the right way. This met our marks.", "Barriers have no measured values. Other dopants weren't checked, nor the effects of vacancies.", "VASP's r²SCAN+rVV10 differs by 1% on 6 barriers (of 228 meV per formula unit on average).", "In undoped crystals, on 24 barriers (of 409 meV per formula unit on average), the differences from the RPA are 3% for r²SCAN+rVV10, 4% for r²SCAN, 8% for PBEsol, 4% for LDA and 2% for HSE06.", "The free path is searched twice, the second time harder, and the lower sound one is kept. ", "Our DFT code warns that the Berry phases' mesh is coarse, but 2×2×4 k-points changed 7 polarisations by 0.2% at most.", "Another quasi-random arrangement of the dopants changed 12 uniform barriers by 4% on average, and 19 meV per formula unit at most."], "starting_state": {"r²SCAN+rVV10": {"a_A": 3.216, "c_A": 5.012, "c_over_a": 1.559, "mean_u": 0.3897, "least_and_most_buckling_of_a_column_A": [0.34, 0.63], "volume_per_cation_site_A3": 22.45, "by_element": {"Al": {"coordination": 4.0, "bond_A": 1.9, "bader_charge_e": 2.5}, "Sc": {"coordination": 4.0, "bond_A": 2.071, "bader_charge_e": 1.88}, "Zn": {"coordination": 4.0, "bond_A": 2.038, "bader_charge_e": 1.08}, "Si": {"coordination": 4.0, "bond_A": 1.789, "bader_charge_e": 3.13}, "N": {"coordination": 3.8, "bond_A": 1.927, "bader_charge_e": -2.33}}}, "gap_eV": {"r²SCAN+rVV10": 3.68, "HSE06": 4.6}}, "uniform_reversal": {"by the layered hexagonal structure": {"motion": "Each buckled layer flattens, and buckles the other way.", "barrier_meV_per_formula_unit": {"r²SCAN+rVV10": 127.4, "r²SCAN": 137.1, "PBEsol": 93.8, "LDA": 88.0, "HSE06": 125.7}, "polarisation_uC_per_cm2": {"r²SCAN+rVV10": 118.2, "r²SCAN": 118.5, "PBEsol": 117.0, "LDA": 118.1}, "steepest_slope_as_a_field_there_and_back_MV_per_cm": {"r²SCAN+rVV10": [18.0, 17.1], "r²SCAN": [19.1, 18.2], "PBEsol": [14.0, 13.3], "LDA": [13.7, 12.9]}, "reversed_state's_energy_meV_per_formula_unit": {"r²SCAN+rVV10": 7.5, "r²SCAN": 7.4, "PBEsol": 6.4, "LDA": 6.6}, "r²SCAN+rVV10": {"anions'_mean_travel_against_the_cations_A": 1.104, "effective_charge_of_an_anion_over_that_travel_e": -3.0, "images": {"charge_switched_uC_per_cm2": [0.0, 7.7, 18.4, 34.2, 56.4, 86.0, 121.0, 151.4, 180.8, 202.6, 218.0, 228.6, 236.4], "energy_meV_per_formula_unit": [0.0, 9.1, 34.4, 72.7, 109.9, 125.6, 122.0, 127.0, 111.3, 75.4, 39.6, 16.1, 7.5], "largest_force_left_eV_per_A": 0.05}}, "top": {"r²SCAN+rVV10": {"a_A": 3.369, "c_A": 4.346, "c_over_a": 1.29, "mean_u": 0.5282, "least_and_most_buckling_of_a_column_A": [-0.14, -0.08], "volume_per_cation_site_A3": 21.36, "by_element": {"Al": {"coordination": 4.3, "bond_A": 1.945, "bader_charge_e": 2.51}, "Sc": {"coordination": 4.7, "bond_A": 2.101, "bader_charge_e": 1.88}, "Zn": {"coordination": 4.0, "bond_A": 2.026, "bader_charge_e": 1.12}, "Si": {"coordination": 3.9, "bond_A": 1.805, "bader_charge_e": 3.13}, "N": {"coordination": 4.2, "bond_A": 1.973, "bader_charge_e": -2.34}}}, "gap_eV": {"r²SCAN+rVV10": 2.36, "HSE06": 3.21}}}}, "lowest_free_path_found": {"search": "PET-MAD relaxed 10 paths, towards 1 reversed state. The one that was kept, by its r²SCAN+rVV10 top, began as the route by the layered hexagonal structure, taken by single columns. It has 18 high summits in PET-MAD, of which r²SCAN+rVV10 refined 1.", "barrier_meV_per_formula_unit": {"r²SCAN+rVV10": 75.2, "r²SCAN": 72.5, "PBEsol": 71.2, "LDA": 73.7, "HSE06": 71.5}, "r²SCAN+rVV10": {"barrier_eV_per_cell": 3.61, "barrier_over_the_lowest_uniform_one": 0.59, "columns_at_the_top": {"under a fifth of the way": 9, "on their way": 1, "over four fifths of the way": 14}}, "top": {"r²SCAN+rVV10": {"a_A": 3.235, "c_A": 5.021, "c_over_a": 1.552, "mean_u": 0.5204, "least_and_most_buckling_of_a_column_A": [-0.64, 0.62], "volume_per_cation_site_A3": 22.75, "by_element": {"Al": {"coordination": 3.9, "bond_A": 1.896, "bader_charge_e": 2.5}, "Sc": {"coordination": 4.0, "bond_A": 2.072, "bader_charge_e": 1.89}, "Zn": {"coordination": 3.9, "bond_A": 2.025, "bader_charge_e": 1.07}, "Si": {"coordination": 4.0, "bond_A": 1.779, "bader_charge_e": 3.15}, "N": {"coordination": 3.7, "bond_A": 1.923, "bader_charge_e": -2.33}}}, "gap_eV": {"r²SCAN+rVV10": 3.16, "HSE06": 4.08}}}, "changes": {"from": "AlN with Sc on 25% of the cation sites, stress-free", "the barrier to uniform reversal by the layered hexagonal structure, in meV per formula unit": {"r²SCAN+rVV10": 10.0, "r²SCAN": 10.3, "PBEsol": 8.4, "LDA": 8.2, "HSE06": 10.4, "methods_agree_on_the_sign": "yes"}, "the barrier on the lowest free path found, in meV per formula unit": {"r²SCAN+rVV10": 0.0, "r²SCAN": -0.7, "PBEsol": -0.2, "LDA": 0.3, "HSE06": -0.8, "methods_agree_on_the_sign": "too close to tell"}, "the polarisation that reverses by the layered hexagonal structure, in μC/cm²": {"r²SCAN+rVV10": 1.3, "r²SCAN": 1.2, "PBEsol": 1.4, "LDA": 1.5, "methods_agree_on_the_sign": "yes"}}, "r²SCAN+rVV10_structure_at_the_top_by_the_layered_hexagonal_structure": {"cell_A": [[10.107, 0.0, 0.0], [0.0, 11.67, 0.0], [0.0, 0.0, 8.692]], "fractional_positions": {"Al": "0.9955 0.0047 0.9625; 0.1571 0.2522 0.9667; 0.9982 0.1644 0.2141; 0.1649 0.4118 0.2090; 0.9957 0.0032 0.4670; 0.1572 0.2512 0.4623; 0.9961 0.1689 0.7155; 0.1535 0.4133 0.7191; 0.9952 0.4968 0.9689; 0.1588 0.9223 0.2183; 0.0006 0.5027 0.4586; 0.1561 0.7518 0.4606; 0.9928 0.6649 0.7184; 0.1572 0.9176 0.7116; 0.3282 0.1706 0.2152; 0.4995 0.4145 0.2133; 0.5050 0.2493 0.4605; 0.3302 0.4971 0.9619; 0.5066 0.7446 0.9576; 0.5037 0.9184 0.2168; 0.5060 0.7516 0.4722; 0.5080 0.9153 0.7134; 0.8366 0.2526 0.9634; 0.6721 0.1631 0.2215; 0.6724 0.9985 0.4636; 0.8349 0.2463 0.4673; 0.6719 0.1656 0.7093; 0.6741 0.5029 0.9696; 0.8344 0.7495 0.9597; 0.8402 0.9185 0.2213; 0.6691 0.4998 0.4605; 0.8401 0.7516 0.4684; 0.6780 0.6686 0.7098; 0.8367 0.9175 0.7082", "Sc": "0.1539 0.7513 0.9733; 0.3306 0.9969 0.9684; 0.5060 0.2509 0.9758; 0.3334 0.9974 0.4661; 0.3282 0.1712 0.7165; 0.5094 0.4182 0.7201; 0.3347 0.6676 0.2185; 0.3274 0.4921 0.4684; 0.3293 0.6719 0.7164; 0.6755 0.9960 0.9689; 0.8357 0.4116 0.2241; 0.6718 0.6717 0.2209", "Zn": "0.9976 0.6666 0.2080", "Si": "0.8377 0.4178 0.7064", "N": "0.9987 0.0054 0.2325; 0.1594 0.2485 0.2275; 0.9978 0.1660 0.4840; 0.1489 0.4098 0.4834; 0.9960 0.0053 0.7278; 0.1497 0.2540 0.7332; 0.9946 0.1687 0.9763; 0.1611 0.4168 0.9758; 0.0107 0.4970 0.2287; 0.1628 0.7618 0.2325; 0.9991 0.6622 0.4951; 0.1512 0.9150 0.4791; 0.9877 0.4915 0.7298; 0.1510 0.7571 0.7268; 0.9832 0.6554 0.9588; 0.1510 0.9258 0.9826; 0.3340 0.0025 0.2276; 0.5033 0.2469 0.2324; 0.3302 0.1809 0.4723; 0.5137 0.4116 0.4773; 0.3326 0.9887 0.7255; 0.5133 0.2438 0.7279; 0.3204 0.1757 0.9855; 0.5046 0.4290 0.9804; 0.3311 0.4831 0.2245; 0.5023 0.7618 0.2380; 0.3314 0.6752 0.4778; 0.5145 0.9138 0.4827; 0.3191 0.4910 0.7324; 0.5161 0.7517 0.7237; 0.3424 0.6618 0.9759; 0.5036 0.9032 0.9795; 0.6697 0.9997 0.2345; 0.8357 0.2375 0.2381; 0.6695 0.1647 0.4782; 0.8341 0.4160 0.4862; 0.6731 0.0018 0.7230; 0.8325 0.2617 0.7225; 0.6837 0.1704 0.9840; 0.8335 0.4133 0.9734; 0.6580 0.4945 0.2304; 0.8399 0.7617 0.2379; 0.6712 0.6632 0.4844; 0.8360 0.9187 0.4792; 0.6944 0.5020 0.7306; 0.8337 0.7555 0.7220; 0.6716 0.6664 0.9719; 0.8483 0.9089 0.9813"}}, "run_times": ["one route's r²SCAN+rVV10 relaxations and elastic bands in our DFT code, with starts and steps from PET-MAD (96 atoms): 1,207 s on 8 vCPUs (Intel Xeon).", "a search for paths with PET-MAD, and its r²SCAN+rVV10 saddles in our DFT code, 2 runs (96 atoms): 6,822 to 11,123 s each on 16 vCPUs (Intel Xeon).", "r²SCAN+rVV10 single points in our DFT code, with a search for lower electronic states and Bader charges (96 atoms): 963 s on 8 vCPUs (Intel Xeon).", "the phases, bands and saddle relaxed again in r²SCAN, in our DFT code, with steps from PET-MAD (96 atoms): 1,647 s on 8 vCPUs (Intel Xeon).", "r²SCAN single points in our DFT code, with a search for lower electronic states (96 atoms): 242 s on 8 vCPUs (AMD EPYC).", "the phases, bands and saddle relaxed again in PBEsol, in our DFT code, with steps from PET-MAD (96 atoms): 659 s on 8 vCPUs (Intel Xeon).", "PBEsol single points in our DFT code, with a search for lower electronic states (96 atoms): 128 s on 8 vCPUs (Intel Xeon).", "the phases, bands and saddle relaxed again in LDA, in our DFT code, with steps from PET-MAD (96 atoms): 1,297 s on 8 vCPUs (Intel Xeon).", "LDA single points in our DFT code, with a search for lower electronic states (96 atoms): 98 s on 8 vCPUs (Intel Xeon).", "HSE06 single points in our DFT code, with a search for lower electronic states (96 atoms): 36 s on one H100.", "r²SCAN+rVV10 single points in our DFT code, with a search for lower electronic states and Berry phases (96 atoms): 395 s on 8 vCPUs (AMD EPYC 9755).", "r²SCAN single points in our DFT code, with a search for lower electronic states and Berry phases (96 atoms): 587 s on 8 vCPUs (Intel Xeon).", "PBEsol single points in our DFT code, with a search for lower electronic states and Berry phases (96 atoms): 160 s on 8 vCPUs (Intel Xeon).", "LDA single points in our DFT code, with a search for lower electronic states and Berry phases (96 atoms): 79 s on 8 vCPUs (AMD EPYC)."]}